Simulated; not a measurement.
{"formula": "Ti3CSb", "space_group": "Cmcm", "property": "relaxed structure and formation energy", "method": {"name": "r²SCAN", "program": "dft", "known_error": "On compounds other than oxides and halides in our tests, it missed measured formation enthalpies by 0.06 eV per atom and volumes by 1.6% on average. Its competing phases and elements may have used one too. Put on one zero, their energies agreed within 0.13 meV per atom in nine of ten, but about one magnetic run in fifty ended in another state."}, "notes": ["A learned potential took the relaxation's first steps, and DFT finished it. No distortion of lower symmetry was looked for, except any that an order of spins or orbitals brings, so the crystal may be unstable against one.", "The values with spin–orbit coupling rest on a further run, with no atom moved. All the others leave it out.", "The hull is built from a list of measured and predicted phases of these elements, in the same method. Most of those were relaxed by a learned potential and then loosely by DFT, which in a few left the potential's cell as it was.", "In our tests the cohesive energies of 22 transition metals missed by 0.4 eV per atom on average, and a compound carries its elements' errors in proportion.", "The states at the Fermi level are averaged over about 0.1 eV.", "A label such as Ti1 counts that element's sites, in the structure's order.", "The formation energy is relative to ω-Ti (lower in r²SCAN than its usual form), graphite and rhombohedral Sb.", "Our list of phases has no other structure of this formula, so none was compared."], "structure": {"cell": {"a": 3.292, "b": 11.114, "c": 8.353}, "sites": [["Ti", "4c", 0, 0.0393, 0.25], ["Ti", "8f", 0, 0.3811, 0.0441], ["C", "4a", 0, 0, 0], ["Sb", "4c", 0, 0.746, 0.25]], "relaxed_in": "r²SCAN", "before_relaxation": {"source": "a calculated one from the Alexandria database", "space_group": "Cmcm", "cell": {"a": 3.283, "b": 11.216, "c": 8.398}, "sites": [["Ti", "4c", 0, 0.0376, 0.25], ["Ti", "8f", 0, 0.3817, 0.0427], ["C", "4a", 0, 0, 0], ["Sb", "4c", 0, 0.746, 0.25]]}}, "values": {"formation_energy_eV_per_atom": -0.776, "energy_above_hull_meV_per_atom": 0, "cohesive_energy_eV_per_atom": 5.62, "band_gap_eV": 0.0, "states_at_fermi_level_per_eV_per_atom": 0.56, "unenhanced_sommerfeld_coefficient_mJ_per_K2_per_mol_of_atoms": 1.31, "density_g_per_cm3": 6.03, "volume_Å3_per_atom": 15.28, "magnetic_order": "none", "formation_energy_with_spin_orbit_eV_per_atom": -0.775, "band_gap_with_spin_orbit_eV": 0.0, "states_at_fermi_level_with_spin_orbit_per_eV_per_atom": 0.56, "dimensions_of_bonding": 3, "is_polar": false, "nearest_neighbours_Å": {"Ti–C": 2.13, "Ti–Sb": 2.81}, "neighbours": {"Ti1": "2 C at 2.13 Å (156° apart), 3 Sb (2 at 2.83 and 1 at 3.26 Å) and 10 Ti (4 at 2.96, 4 at 3.09 and 2 at 3.29 Å)", "Ti2": "2 C at 2.14 Å (100° apart), 10 Ti at 2.74 to 3.44 Å and 3 Sb (2 at 2.81 and 1 at 2.83 Å)", "C": "6 Ti (2 at 2.13 and 4 at 2.14 Å) [CTi₆ octahedron, angles 80 to 100°]", "Sb": "9 Ti (4 at 2.81, 4 at 2.83 and 1 at 3.26 Å) and 2 Sb at 3.29 Å"}, "lowest_mixture_of_other_formulas": [{"formula": "Ti6C5", "space_group": "C2/m", "share_of_atoms": 0.412, "formation_energy_eV_per_atom": -0.984, "structure_is_from": "Alexandria"}, {"formula": "Ti2Sb", "space_group": "Cmce", "share_of_atoms": 0.375, "formation_energy_eV_per_atom": -0.551, "structure_is_from": "our own calculations"}, {"formula": "Ti10CSb6", "space_group": "P-31m", "share_of_atoms": 0.212, "formation_energy_eV_per_atom": -0.65, "structure_is_by_analogy": true}], "energy_above_that_mixture_meV_per_atom": -25}, "notes_on_the_results": {"notes": ["The relaxed crystal is itself among the listed phases, one from Alexandria.", "No lower state came from starting with parallel or opposed spins."]}, "run_times": {"relaxation_and_ground_state": ["The learned potential PET-MAD, first guess at the structure, which DFT may not use (10 atoms): 11 s on 4 vCPUs (AMD EPYC).", "r²SCAN single point, 11 runs: from 6 s (10 atoms, 288 k-points, light settings) to 48 s (10 atoms, 288 k-points, spin-polarised, light settings) on 4 vCPUs, summing to 4.0 min.", "r²SCAN single point (20 atoms, 144 k-points, spin-polarised, light settings): 20 s on 16 vCPUs (AMD EPYC).", "r²SCAN relaxation (10 atoms, 288 k-points, 7 steps): 47 s on 4 vCPUs (AMD EPYC 7R32).", "r²SCAN single point with band energies (10 atoms, 288 k-points, bands at 238 k-points): 31 s on 4 vCPUs (Intel Xeon 6975P-C).", "r²SCAN single point with density of states (10 atoms, 144 k-points, 1,152-point k-mesh for the density of states): 21 s on 4 vCPUs (Intel Xeon Platinum 8488C).", "r²SCAN+SOC single point with density of states (10 atoms, 144 k-points, 1,152-point k-mesh for the density of states): 75 s on 4 vCPUs (Intel Xeon 6975P-C).", "Together these used 34 vCPU-minutes."]}}